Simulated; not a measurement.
{"formula": "V6O7F5", "space_group": "P1", "property": "Bader charges", "method": {"name": "r²SCAN+U (U = 1 eV on V), with Bader's analysis of the density", "program": "our DFT code", "known_error": "In our tests on over 100 crystals, our DFT code's and VASP's mean charges of an element differed by 0.01 e in the median, and by about 0.3 e at most, in perchlorates, where our DFT code's match a calculation with all the electrons."}, "notes": ["Sites are numbered by element in the order of the structure's list, and are given only where an element's atoms differ by 0.05 e or more.", "A Bader charge is not an oxidation state: in a salt it's usually smaller, and in an alloy it also counts how the atoms share the space.", "Our own script averages the atoms' charges, and gives any maximum of the density on a bond between two like atoms of a non-metal or metalloid to those atoms.", "The remaining notes are on the crystal's structure and ground state.", "In our tests on oxides, the gap in r²SCAN with a U missed measured ones by 0.5 eV on average, and was about as often too wide as too narrow.", "r²SCAN+U can choose the wrong magnetic order, or give one to a crystal that really has none."], "structure": {"cell": {"a": 5.525, "b": 5.508, "c": 7.218, "alpha": 72.37, "beta": 72.81, "gamma": 71.57}, "sites": [["V", "1a", 0, 0, 0], ["V", "1a", 0.0029, 0.0798, 0.5188], ["V", "1a", 0.3095, 0.3745, 0.1776], ["V", "1a", 0.3567, 0.3624, 0.6732], ["V", "1a", 0.6478, 0.7221, 0.8362], ["V", "1a", 0.6512, 0.719, 0.3437], ["O", "1a", 0.1003, 0.1454, 0.708], ["O", "1a", 0.2998, 0.7277, 0.0131], ["O", "1a", 0.3498, 0.0231, 0.3415], ["O", "1a", 0.5587, 0.6054, 0.6383], ["O", "1a", 0.6434, 0.0702, 0.6662], ["O", "1a", 0.7613, 0.8008, 0.0446], ["O", "1a", 0.9525, 0.4071, 0.3474], ["F", "1a", 0.0346, 0.6793, 0.6662], ["F", "1a", 0.2209, 0.2677, 0.9744], ["F", "1a", 0.423, 0.4776, 0.3731], ["F", "1a", 0.698, 0.3336, 0.01], ["F", "1a", 0.8995, 0.9414, 0.3108]], "relaxed_in": "r²SCAN+U (U = 1 eV on V)", "starting_structure": "a calculated one from the Alexandria database"}, "values": {"mean_charges_e": {"V": 2.04, "O": -1.19, "F": -0.78}, "charges_of_unlike_sites_e": {"V1": 2.01, "V2": 2.16, "V3": 2.01, "V4": 2.01, "V5": 2.02, "V6": 2.03, "O1": -1.16, "O2": -1.2, "O3": -1.2, "O4": -1.22, "O5": -1.19, "O6": -1.21, "O7": -1.16}, "mean_basin_volumes_Å3": {"V": 7.9, "O": 12.6, "F": 11.6}}, "ground_state": {"method": "r²SCAN+U", "program": "our DFT code", "energy_above_hull_meV_per_atom": 24, "magnetic_order": "ferromagnetic"}, "run_times": {"this_property": ["Our DFT code, r²SCAN+U single point with Bader charges (18 atoms, 224 k-points, spin-polarised): 4.1 min on 16 vCPUs (Intel Xeon)."]}}